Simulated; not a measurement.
{"material": "amorphous SiO₂/largely crystalline HfO₂ with an oxide layer of 75% W and 25% Na", "family": "dipole layers between amorphous silica and largely crystalline hafnia", "design": {"dopant": "W", "codopant": "Na", "share": 25}, "added_cations_1e14_per_cm2": {"Na": 1.81, "W": 5.44}, "method": "Learned potentials made this structure. NEP89 quenched the two films, and PET-MAD relaxed them, and then, with every mass set to 25 u, melted the middle of the stack at 5000 K, held it at 3200 K for 4.5 ps, cooled it to 1400 K in 9 ps and then to 100 K, and relaxed it. r²SCAN at 500 eV (PAW, Γ point, dipole correction) then relaxed it for up to 12 steps, towards 0.12 eV/Å. Atoms tagged 0 stayed where the potentials put them, and those tagged 2 moved as one body. The undoped stacks' and crystalline oxides' values were calculated beforehand in the DFT code, with the same PAW files. A threshold shift is the vacuum step of a blank, which is the same stack with a layer of HfO₂, less this stack's.", "check_against_measurements": "This method missed its check: for six elements, differences between mean shifts were 0.32 V off, where 0.25 was allowed and predicting no change gives 0.44. That supports a large change's direction, and not its size. The other quantities are unchecked. No measured shift was compared for Na. No measured shift was compared for W.", "limits": "There is no silicon channel, gate metal or fixed charge, and the layer was put at the interface by hand. The potentials have no explicit long-range electrostatics. PET-MAD's energies favour large dipoles more than r²SCAN's do, so it probably exaggerates differences between layers. The slab's free faces can set its gap. The melt's height is fixed by an assumed volume for each oxide, which the added thickness mostly repeats.", "note": "This is one small glass. Its step scatters from glass to glass by 0.6 to 1.2 V, depending on the layer, so only the mean of many is a prediction. A state's shares are as the DFT code divides it among the atoms, and another division would give other shares.", "zero_of_the_shifts": "The blank only adds HfO₂ to HfO₂, which should shift nothing, yet its vacuum step lies 0.26 ± 0.05 V from that of the stack with no layer, for an unknown cause. So the zero of these shifts is unsure by about that much, and those from the blank were mostly more negative than the measured ones.", "threshold_shift_of_all_cells_V": {"mean": -0.614, "standard_error": 0.08, "cells": 126, "mean_from_the_stack_with_no_layer": -0.355}, "r2SCAN": {"vacuum_step_hafnia_less_silica_eV": -1.26, "slab_gap_eV": 2.745, "highest_filled_state_shares": {"O": 0.94, "Si": 0.0, "Hf": 0.06, "W": 0.0, "Na": 0.0}, "lowest_empty_state_shares": {"O": 0.39, "Si": 0.0, "Hf": 0.06, "W": 0.55, "Na": 0.0}, "threshold_shift_V": 0.03, "largest_force_left_eV_per_angstrom": 0.108, "dopants": {"Na": {"effective_coordination_number": 3.73, "oxygen_bond_angstrom": 2.342, "share_of_its_oxygens_on_Si": 0.12, "share_of_its_oxygens_on_Hf": 0.25}, "W": {"effective_coordination_number": 4.27, "oxygen_bond_angstrom": 1.82, "share_of_its_oxygens_on_Si": 0.0, "share_of_its_oxygens_on_Hf": 0.64}}, "Si_O_Si_bridges": 48, "oxygens_on_one_Si": 0, "O_O_bonds": 0}, "structure_from_the_learned_potentials": {"cell_angstrom": [10.5, 10.5, 30.0], "elements": "O Si O O Si Si O O O O O Si O Si O Si O O Si O O O O Si Si O Si O Si O Si O O O Si Si O O Si O O O Si O Si O Si Si Si O O O Si Si O O O Si O O O O O O O Si O O O O O O O O O Hf Hf O O O O O O O O Hf O O O O O O O Hf O O O O O O Hf Hf O O O O Hf O Hf Hf O O O Hf Hf O O O O Hf O O O Hf O Hf O O O Hf Hf Hf O Hf O Hf O Hf Hf Hf Hf O O Hf O O O O O O O O O W O O Na O O O W O W O O O W W Na O W", "tags": "100000110010011000101101101111001010101110010001001100001110001000001010212211122222122112221212211112211111122111121221112122222222221111221111111111111111111111111111111", "positions_angstrom": [[8.425, 9.43, 9.547], [5.124, 1.172, 6.148], [5.323, 3.706, 8.486], [8.865, 1.651, 5.85], [7.66, 2.62, 6.369], [10.136, 1.412, 6.821], [7.798, 1.266, 12.177], [3.741, 0.427, 10.302], [8.237, 4.099, 6.117], [4.528, 6.225, 8.492], [0.331, 8.444, 12.188], [8.641, 9.618, 7.977], [7.549, 8.554, 5.126], [3.556, 0.916, 11.842], [3.091, 2.466, 11.844], [0.167, 6.698, 8.512], [8.772, 8.165, 7.275], [3.753, 8.69, 8.953], [2.842, 9.988, 9.339], [9.89, 0.076, 7.699], [9.896, 4.249, 10.113], [5.058, 0.967, 12.48], [0.75, 8.021, 7.715], [9.818, 7.346, 11.519], [1.031, 9.868, 11.775], [2.434, 0.303, 8.011], [7.33, 8.655, 10.472], [8.261, 7.81, 11.492], [2.349, 3.475, 10.832], [3.313, 4.338, 9.887], [5.025, 7.752, 8.536], [9.002, 6.321, 5.307], [6.186, 1.779, 10.204], [10.246, 2.674, 7.849], [9.307, 1.621, 11.76], [6.013, 2.256, 8.682], [10.4, 0.492, 12.158], [3.163, 4.462, 7.088], [10.335, 2.827, 9.434], [1.426, 4.433, 11.763], [6.448, 9.763, 11.209], [3.552, 1.296, 5.767], [1.809, 5.321, 6.786], [2.416, 10.425, 12.504], [9.44, 5.14, 6.335], [1.423, 5.681, 8.339], [2.34, 0.419, 6.402], [10.305, 4.448, 11.693], [8.935, 7.883, 5.667], [7.305, 10.165, 7.253], [1.481, 9.686, 10.206], [9.726, 3.084, 12.456], [4.047, 4.688, 8.48], [1.264, 8.144, 6.166], [5.156, 1.198, 7.785], [0.493, 4.634, 6.066], [6.274, 7.806, 9.587], [6.38, 0.837, 11.523], [9.375, 1.74, 10.148], [9.471, 5.82, 7.813], [0.996, 1.225, 5.996], [10.416, 8.448, 5.263], [9.826, 5.882, 12.256], [2.024, 6.709, 5.92], [6.22, 2.295, 5.657], [6.49, 9.203, 6.205], [7.465, 2.416, 7.974], [5.609, 8.139, 7.06], [10.326, 7.117, 10.0], [2.268, 9.375, 5.879], [1.373, 2.568, 9.888], [5.518, 10.246, 5.47], [4.442, 5.068, 24.824], [0.089, 9.742, 18.802], [6.926, 10.317, 23.057], [8.401, 3.317, 24.443], [6.866, 8.588, 19.469], [3.036, 8.523, 20.998], [0.344, 5.083, 21.283], [1.676, 3.314, 23.058], [4.444, 8.566, 24.821], [6.924, 3.318, 23.061], [9.649, 3.326, 22.856], [4.444, 1.567, 24.821], [8.244, 1.597, 21.047], [5.812, 5.068, 23.351], [4.402, 10.319, 22.864], [0.359, 3.838, 19.197], [9.894, 1.01, 16.556], [1.677, 6.814, 23.06], [2.002, 1.562, 24.871], [9.696, 1.569, 24.81], [2.797, 9.98, 18.999], [0.563, 5.064, 23.343], [5.54, 1.549, 21.193], [7.256, 8.568, 24.872], [2.001, 5.062, 24.873], [7.953, 3.346, 19.276], [5.568, 8.634, 21.15], [0.185, 1.545, 21.141], [6.836, 1.601, 19.553], [0.566, 8.563, 23.34], [4.398, 6.819, 22.865], [8.333, 5.11, 20.981], [7.943, 10.39, 19.323], [5.292, 10.459, 19.043], [3.841, 0.034, 17.359], [2.902, 3.941, 19.03], [4.053, 10.366, 20.716], [0.567, 1.563, 23.34], [7.257, 1.566, 24.871], [5.149, 0.273, 15.641], [6.122, 4.958, 17.511], [4.357, 3.899, 17.526], [9.365, 6.84, 20.739], [2.002, 8.565, 24.871], [0.342, 8.572, 21.116], [6.926, 6.817, 23.061], [1.679, 10.314, 23.055], [9.47, 10.397, 20.721], [5.522, 5.105, 21.157], [8.365, 4.264, 15.915], [9.695, 5.069, 24.817], [9.442, 3.257, 20.726], [9.697, 8.566, 24.812], [8.402, 6.815, 24.444], [4.397, 3.322, 22.866], [9.649, 6.818, 22.856], [7.255, 5.067, 24.874], [3.147, 3.313, 24.45], [8.403, 10.315, 24.441], [5.814, 1.566, 23.35], [9.652, 10.318, 22.856], [3.149, 10.313, 24.447], [5.366, 3.297, 19.27], [6.822, 5.117, 19.498], [8.051, 6.831, 19.096], [4.262, 6.845, 20.791], [3.148, 6.813, 24.45], [5.815, 8.567, 23.349], [1.662, 8.365, 19.503], [4.05, 1.995, 17.174], [2.836, 4.953, 21.231], [4.023, 3.205, 20.811], [1.954, 7.854, 17.351], [2.406, 7.238, 14.723], [7.556, 6.803, 15.929], [7.469, 1.626, 14.741], [6.904, 8.915, 17.371], [3.084, 5.289, 16.7], [6.605, 8.919, 14.456], [2.007, 10.472, 16.437], [8.309, 8.556, 20.952], [0.295, 10.094, 16.961], [5.536, 6.912, 19.266], [6.791, 5.056, 13.829], [9.501, 2.582, 14.997], [5.079, 6.578, 15.584], [4.349, 8.61, 16.6], [0.361, 6.573, 19.27], [6.867, 5.068, 15.539], [10.086, 8.769, 16.102], [6.147, 1.747, 15.826], [5.474, 3.512, 15.597], [3.019, 1.559, 20.788], [2.769, 6.57, 19.375], [3.163, 7.061, 16.226], [1.56, 5.072, 19.807], [9.501, 6.748, 17.113], [6.885, 1.674, 17.418], [6.206, 8.134, 15.907]]}, "structure_after_r2SCAN": {"cell_angstrom": [10.5, 10.5, 30.0], "elements": "O Si O O Si Si O O O O O Si O Si O Si O O Si O O O O Si Si O Si O Si O Si O O O Si Si O O Si O O O Si O Si O Si Si Si O O O Si Si O O O Si O O O O O O O Si O O O O O O O O O Hf Hf O O O O O O O O Hf O O O O O O O Hf O O O O O O Hf Hf O O O O Hf O Hf Hf O O O Hf Hf O O O O Hf O O O Hf O Hf O O O Hf Hf Hf O Hf O Hf O Hf Hf Hf Hf O O Hf O O O O O O O O O W O O Na O O O W O W O O O W W Na O W", "tags": "100000110010011000101101101111001010101110010001001100001110001000001010212211122222122112221212211112211111122111121221112122222222221111221111111111111111111111111111111", "positions_angstrom": [[8.423, 9.437, 9.547], [5.124, 1.172, 6.148], [5.323, 3.706, 8.486], [8.865, 1.651, 5.85], [7.66, 2.62, 6.369], [10.136, 1.412, 6.821], [7.788, 1.325, 12.247], [3.729, 0.445, 10.295], [8.237, 4.099, 6.117], [4.528, 6.225, 8.492], [0.309, 8.47, 12.181], [8.641, 9.618, 7.977], [7.549, 8.554, 5.126], [3.544, 0.929, 11.835], [3.064, 2.476, 11.85], [0.167, 6.698, 8.512], [8.772, 8.165, 7.275], [3.753, 8.69, 8.953], [2.842, 9.987, 9.339], [9.89, 0.076, 7.699], [9.896, 4.272, 10.089], [5.042, 0.998, 12.463], [0.75, 8.021, 7.715], [9.809, 7.366, 11.511], [1.023, 9.892, 11.767], [2.434, 0.303, 8.011], [7.324, 8.677, 10.478], [8.248, 7.805, 11.483], [2.339, 3.479, 10.825], [3.307, 4.327, 9.876], [5.025, 7.752, 8.536], [9.002, 6.321, 5.307], [6.205, 1.778, 10.205], [10.246, 2.674, 7.849], [9.294, 1.657, 11.781], [6.013, 2.256, 8.682], [10.396, 0.526, 12.134], [3.163, 4.462, 7.088], [10.316, 2.83, 9.437], [1.427, 4.471, 11.734], [6.489, 9.794, 11.252], [3.552, 1.296, 5.767], [1.809, 5.321, 6.786], [2.408, 10.436, 12.495], [9.44, 5.14, 6.335], [1.423, 5.681, 8.339], [2.34, 0.419, 6.402], [10.31, 4.48, 11.661], [8.935, 7.883, 5.667], [7.305, 10.165, 7.253], [1.479, 9.689, 10.203], [9.711, 3.14, 12.442], [4.047, 4.688, 8.48], [1.264, 8.144, 6.166], [5.156, 1.198, 7.785], [0.493, 4.634, 6.066], [6.259, 7.841, 9.595], [6.386, 0.87, 11.554], [9.333, 1.776, 10.165], [9.471, 5.82, 7.813], [0.996, 1.225, 5.996], [10.416, 8.448, 5.263], [9.826, 5.901, 12.255], [2.024, 6.709, 5.92], [6.22, 2.295, 5.657], [6.49, 9.203, 6.205], [7.465, 2.416, 7.974], [5.609, 8.139, 7.06], [10.321, 7.118, 9.999], [2.268, 9.375, 5.879], [1.349, 2.569, 9.901], [5.518, 10.246, 5.47], [4.208, 6.222, 24.944], [-0.174, 10.945, 18.95], [6.692, 11.471, 23.176], [8.167, 4.471, 24.563], [6.62, 9.73, 19.62], [2.795, 9.673, 21.114], [0.109, 6.246, 21.397], [1.443, 4.468, 23.177], [4.21, 9.72, 24.94], [6.69, 4.472, 23.18], [9.415, 4.48, 22.976], [4.211, 2.721, 24.941], [7.989, 2.756, 21.126], [5.578, 6.222, 23.47], [4.168, 11.473, 22.983], [0.13, 4.995, 19.316], [9.671, 2.364, 16.788], [1.443, 7.968, 23.179], [1.768, 2.716, 24.991], [9.462, 2.723, 24.929], [2.516, 11.174, 19.152], [0.329, 6.218, 23.462], [5.312, 2.702, 21.292], [7.022, 9.722, 24.992], [1.767, 6.216, 24.992], [7.719, 4.488, 19.357], [5.321, 9.785, 21.272], [-0.066, 2.695, 21.259], [6.586, 2.751, 19.618], [0.332, 9.717, 23.46], [4.164, 7.973, 22.985], [8.092, 6.249, 21.075], [7.685, 11.525, 19.437], [5.027, 11.608, 19.146], [3.552, 1.178, 17.493], [2.683, 5.09, 19.182], [3.807, 11.529, 20.843], [0.333, 2.717, 23.459], [7.023, 2.72, 24.99], [4.724, 1.447, 15.697], [5.874, 6.07, 17.598], [4.091, 5.047, 17.651], [9.126, 7.99, 20.864], [1.768, 9.719, 24.991], [0.094, 9.72, 21.235], [6.692, 7.971, 23.181], [1.445, 11.468, 23.174], [9.211, 11.553, 20.846], [5.286, 6.246, 21.268], [7.973, 5.241, 15.754], [9.461, 6.223, 24.936], [9.203, 4.398, 20.826], [9.463, 9.72, 24.932], [8.168, 7.969, 24.564], [4.163, 4.476, 22.986], [9.415, 7.972, 22.975], [7.021, 6.221, 24.994], [2.913, 4.467, 24.57], [8.169, 11.469, 24.561], [5.58, 2.72, 23.469], [9.418, 11.472, 22.975], [2.915, 11.467, 24.567], [5.134, 4.448, 19.374], [6.587, 6.259, 19.601], [7.815, 7.993, 19.223], [4.016, 7.993, 20.912], [2.915, 7.967, 24.57], [5.581, 9.721, 23.469], [1.413, 9.535, 19.634], [3.798, 3.139, 17.34], [2.589, 6.122, 21.361], [3.799, 4.36, 20.937], [1.634, 9.05, 17.478], [2.088, 8.33, 14.874], [7.257, 7.863, 16.028], [6.982, 2.725, 14.66], [6.636, 10.006, 17.511], [2.754, 6.442, 16.88], [6.284, 10.04, 14.652], [1.718, 11.692, 16.581], [8.061, 9.708, 21.094], [0.007, 11.394, 17.13], [5.293, 8.051, 19.386], [6.292, 6.291, 13.887], [9.087, 3.476, 14.902], [4.738, 7.7, 15.746], [4.07, 9.734, 16.773], [0.117, 7.731, 19.39], [6.512, 6.157, 15.576], [9.734, 10.158, 16.2], [5.782, 2.872, 15.88], [5.107, 4.647, 15.686], [2.782, 2.721, 20.957], [2.532, 7.733, 19.481], [2.84, 8.2, 16.385], [1.324, 6.23, 19.923], [9.221, 8.135, 17.223], [6.613, 2.772, 17.437], [5.912, 9.208, 16.08]]}, "run_times": ["melt and quench of 2 cells with the learned potential PET-MAD, 64 runs (171 atoms): 2,325 to 6,696 s each on 4 vCPUs (AMD EPYC, Intel Xeon).", "r²SCAN relaxation, 127 runs (171 atoms): 141 to 1,203 s each on 16 vCPUs (AMD EPYC, Intel Xeon).", "HSE06 single point, 4 runs (171 atoms): 728 to 1,085 s each on 16 vCPUs (AMD EPYC, Intel Xeon)."]}